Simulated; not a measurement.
{"formula": "Sr2CoF6", "space_group": "P2_1/c", "property": "surface energy and band edges", "of": {"face": "(0 0 1)", "terminations": ["F, with Co at 0.39 Å beneath it as cut", "F, with Sr2F2 at 1.43 Å beneath it as cut"]}, "method": {"name": "r²SCAN+U (U = 2.3 eV on Co) on a slab, with HSE06 for the band edges that are marked so", "program": "dft", "known_error": "Magnets with a gap are untested, and on ten faces of other crystals ionisation energies were on average 0.8 eV too low in r²SCAN and 0.4 eV off in HSE06, and up to 1.7 and 1.1 too low. No slab in those tests had a U."}, "notes": ["The slab was started in the crystal's magnetic order, and no other was tried at the face.", "The band edges are the crystal's own, and leave out the face's states in the gap, which either side may hold.", "The moments are sizes, for each element's outermost atoms, however deep those lie. Each is within a sphere whose radius is about 0.4 of its atom's shortest bond, so a change in that bond at the face changes the value by that alone.", "The cut parts a slightly buckled plane of atoms, and a face that ends in the whole plane can have very different values.", "The cut breaks 14.4 Sr–F (2.46 to 2.65 Å) and 5.8 Co–F (1.99 to 2.07 Å) bonds per nm², for the two new faces together.", "The slab's two sides differ, so its energy and stress are their means, and any pair of numbers is in the order of the terminations.", "The slab is bare and stoichiometric. A learned potential (PET-OMat) chose its cut and starting positions, from which r²SCAN+U relaxed it, with its middle held. A reconstruction may have been missed.", "The remaining notes are on the crystal's structure and ground state.", "In our tests on five chlorides and bromides, the gap in r²SCAN with a U was up to 1.5 eV too narrow. We have tested no fluoride, whose gap may be several eV too narrow.", "r²SCAN+U can choose the wrong magnetic order, or give one to a crystal that really has none."], "caution": "Some of these results are doubtful; see the notes after them.", "values": {"mean_surface_energy_J_per_m2": 0.75, "ionisation_energy_eV": [6.82, 6.68], "electron_affinity_eV": [2.92, 2.77], "ionisation_energy_hse06_eV": [7.31, 7.2], "electron_affinity_hse06_eV": [2.25, 2.13], "empty_surface_states_below_conduction_bottom_eV": 0.13, "mean_tensile_surface_stress_averaged_over_directions_N_per_m": 0.0, "outer_atoms_move_out_from_slab_middle_A": [{"F": -0.03}, {"F": -0.2}], "moment_within_spheres_of_topmost_atoms_μB": [{"Co": 2.46}, {"Co": 2.61}], "their_moment_within_spheres_in_the_crystal_μB": [{"Co": 2.61}, {"Co": 2.61}]}, "structure": {"cell": {"a": 5.308, "b": 6.546, "c": 8.975, "beta": 121.91}, "sites": [["Sr", "4e", 0.2831, 0.1047, 0.7388], ["Co", "2a", 0, 0, 0], ["F", "4e", 0.1348, 0.0434, 0.251], ["F", "4e", 0.1964, 0.7148, 0.0627], ["F", "4e", 0.372, 0.1499, 0.0513]], "relaxed_in": "r²SCAN+U (U = 2.3 eV on Co)", "starting_structure": "a calculated one from the Alexandria database", "slab": {"atoms": 54, "thickness_A": 22.9, "surface_cell": {"a": 5.31, "b": 6.55, "gamma": 90.0}}}, "ground_state": {"method": "r²SCAN+U", "program": "dft", "energy_above_hull_meV_per_atom": 54, "magnetic_order": "ferromagnetic", "kind_of_order_is_decided_in_this_method": false}, "notes_on_the_results": {"notes": ["In HSE06 the crystal and the slab may have their open shells in different states, so its band edges are less sure.", "In the slab's middle, the orbitals that have a U started from the crystal's own filling. Near its faces they went on from a thinner slab's, which had started from that too. The free atoms were slightly shaken. Some or all of the outer Co ions ended in another filling than the crystal's. The outer ions' other fillings weren't searched, and one may lie lower.", "Another cut of this face, which the learned potential puts about as low or lower, wasn't calculated to the end or failed a check.", "The remaining notes are on the crystal's structure and ground state.", "The magnetic order is undecided, since the lowest states are too close to rank with confidence."]}, "run_times": {"this_property": ["The learned potential PET-OMat, first guess at the structure, which DFT may not use (18 atoms): 9 s on 4 vCPUs (AMD EPYC).", "The learned potential PET-OMat, screening and relaxations of candidate slabs, 4 runs: from 82 s (at most 96 atoms, 1 face) to 5.3 min (at most 96 atoms, 13 faces) on 16 vCPUs (AMD EPYC), summing to 11 min.", "r²SCAN+U relaxation in a fixed cell, 11 runs (spin-polarised): from 26 s (18 atoms, 72 k-points, 5 steps) to 9.2 min (72 atoms, 4 k-points, cell with vacuum, 11 steps) on 16 vCPUs, summing to 30 min.", "r²SCAN+U single point, 15 runs (spin-polarised): from 7 s (18 atoms, 4×4×4 k-mesh) to 3.6 min (90 atoms, 12 k-points, cell with vacuum) on 16 vCPUs, summing to 21 min.", "r²SCAN+U single point with band energies, 3 runs (spin-polarised, cell with vacuum): from 2.0 min (54 atoms, 16 k-points, bands at 29 k-points) to 14 min (90 atoms, 12 k-points, bands at 17 k-points) on 16 vCPUs, summing to 20 min.", "r²SCAN+U single point with band energies, 2 runs (18 atoms, bands at 1 k-point, spin-polarised): 24 s (24 k-points) and 28 s (36 k-points) on 4 vCPUs (Intel Xeon).", "HSE06 single point with band energies (18 atoms, 24 k-points, bands at 2 k-points, spin-polarised): 35 s on 16 vCPUs (AMD EPYC).", "HSE06 single point, 3 runs (spin-polarised, cell with vacuum): from 28 min (36 atoms, 6 k-points) to 6.8 h (54 atoms, 4 k-points) on 16 vCPUs, summing to 10 h.", "Together these used 185 vCPU-hours.", "These runs were for 4 cuts of its faces together."]}}